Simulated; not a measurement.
{"formula": "BaPuO4(OH)·H2O", "space_group": "P-1", "property": "effective masses", "method": {"name": "r²SCAN without spin–orbit coupling or phonons, as the bare bands' conductivity masses, averaged over each edge's carriers at 300 K", "program": "The DFT code and BoltzTraP2 26.3.1"}, "notes": ["A carrier's mass is the harmonic mean over directions.", "The distance to the next band is the least at one k-point, among the states within 0.1 eV of the edge.", "A density-of-states mass is that of one band with both spins which would hold as many carriers.", "The moments are held in their order, which a real crystal may have lost at 300 K. Another order, even of nearly the same energy, can halve or double a heavy mass.", "Values are capped at 50 mₑ. A heavier mass is only rough, and the interpolation's noise can make it far too light.", "In reality an actinide's 5f bands are much changed by spin–orbit coupling and by correlation, which are left out, so the figures for any edge that is made of them are only a rough guide.", "Coordinates of k are in the reciprocal axes of the conventional cell.", "The remaining notes are on the crystal's structure and ground state.", "A partly filled 5f shell has several states in r²SCAN, and a calculation can end in one that is up to 0.1 eV per atom above the lowest, with another gap and another ranking of the magnetic orders.", "r²SCAN puts the filled 5f levels of plutonium too high and the empty ones too low, so the real gap may be much wider than r²SCAN's, as it was by 1.5 to 2 eV in our tests of three dioxides.", "With spin–orbit coupling a gap in r²SCAN is usually too narrow, so it needn't be nearer the real one than the gap without.", "r²SCAN can choose the wrong magnetic order, or give one to a crystal that really has none."], "caution": "Some of these results are doubtful; see the notes after them.", "values": {"electron_mass_mₑ": 20, "electron_masses_by_direction_mₑ": {"at 13° from b": 9.8, "at 14° from the normal to the ab plane": 32, "at 21° from a": "over 50"}, "electron_density_of_states_mass_mₑ": 8.9, "effective_density_of_conduction_states_at_300_K_per_cm3": 6.6e+20, "conduction_bottom_at": "zone-boundary point k = (0, 0.5, −0.5)", "distance_to_the_next_conduction_band_of_its_spin_eV": 0.01, "distance_to_the_conduction_bottom_of_the_other_spin_eV": 0.04, "hole_mass_mₑ": "over 50", "hole_masses_by_direction_mₑ": {"at 13° from a": "over 50", "at 15° from [1−1−1]": "over 50", "at 14° from [01−1]": "over 50"}, "hole_density_of_states_mass_mₑ": 26, "effective_density_of_valence_states_at_300_K_per_cm3": 3.3e+21, "valence_top_at": "zone-boundary point k = (0, 0.5, −0.5)", "distance_to_the_next_valence_band_of_its_spin_eV": 0.01, "distance_to_the_valence_top_of_the_other_spin_eV": 0.0}, "structure": {"cell": {"a": 6.743, "b": 6.986, "c": 7.397, "alpha": 89.56, "beta": 65.64, "gamma": 66.13}, "sites": [["Ba", "2i", 0.2092, 0.46, 0.1672], ["Pu", "1a", 0, 0, 0], ["Pu", "1h", 0.5, 0.5, 0.5], ["O", "2i", 0.0766, 0.2316, 0.9803], ["O", "2i", 0.2115, 0.4922, 0.5392], ["O", "2i", 0.2483, 0.8409, 0.0701], ["O", "2i", 0.2926, 0.8651, 0.6598], ["O", "2i", 0.3198, 0.082, 0.3267], ["O", "2i", 0.4656, 0.4348, 0.7522], ["H", "2i", 0.2635, 0.9539, 0.5628], ["H", "2i", 0.3451, 0.9638, 0.2378], ["H", "2i", 0.4774, 0.0626, 0.3149]], "relaxed_in": "r²SCAN", "starting_structure": "a guess, made by putting other elements into another crystal's structure, and relaxing or resizing it with learned potentials"}, "ground_state": {"method": "r²SCAN", "program": "dft", "energy_above_hull_meV_per_atom": 6, "magnetic_order": "ferrimagnetic"}, "notes_on_the_results": {"notes": ["Electrons, whose edge lies at the zone-boundary point k = (0, 0.5, −0.5): 9.76 mₑ at 13° from b, 31.6 at 14° from the normal to the ab plane and 56 at 21° from a, with a harmonic mean of 19.8. Their density-of-states mass, that of one band with both spins which would hold as many carriers as all their valleys do, is 8.85 mₑ. At the edge's own wavevector, the next band of its spin lies 0.09 eV higher. Among the states within 0.1 eV of the edge, that vertical distance falls to about 0.01 eV. The other spin's edge lies about 0.04 eV higher.", "Holes, whose edge lies at the zone-boundary point k = (0, 0.5, −0.5): 71 mₑ at 13° from a, 170 at 15° from [1−1−1] and 340 at 14° from [01−1], with a harmonic mean of 130. Their density-of-states mass, that of one band with both spins which would hold as many carriers as all their valleys do, is 25.9 mₑ. At the edge's own wavevector, the next band of its spin lies 0.13 eV lower. Among the states within 0.1 eV of the edge, that vertical distance falls to about 0.01 eV. The other spin's edge lies at about the same level.", "The remaining notes are on the crystal's structure and ground state.", "The ground state's moments on plutonium are the spins alone, without the orbital moments that spin–orbit coupling brings. The real moments on plutonium, and their order, may be quite different, or they may vanish.", "Its opposed Pu moments are equal, as in an antiferromagnet, and it counts as ferrimagnetic only because no symmetry relates their sites."], "on_the_method": {"known_error": "We have no test on magnets or on bands as narrow as its electrons' and holes', whose masses depend strongly on the functional, and whose real carriers often hop as small polarons."}}, "run_times": {"this_property": ["r²SCAN single point with band energies, 4 runs (22 atoms, 150 k-points, spin-polarised): from 43 s (bands at 92 k-points) to 2.8 min (bands at 320 k-points) on 16 vCPUs, summing to 5.4 min.", "BoltzTraP2, band interpolation and Boltzmann transport (22 atoms, 20 bands, 353 irreducible k-points): 14 s on 4 vCPUs (AMD EPYC).", "Together these used 88 vCPU-minutes."]}}